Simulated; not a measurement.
{"formula": "KIO2F2", "space_group": "Pca2_1", "property": "electronic permittivity and Born charges", "method": {"name": "HSE06 perturbation theory, with the ions held, on the structure from r²SCAN", "program": "dft", "known_error": "In our tests of HSE06 on 19 crystals without moments, the electronic permittivity was typically 2% from the measured one, and at worst 35% too low."}, "notes": ["The indices and the reflectance, at normal incidence, hold well below the gap and above the vibrations, and the polarisability is by Clausius and Mossotti's relation. A single permittivity is a mean over directions, and the single index and the reflectance follow from the mean electronic permittivity. The principal indices are listed lowest first, and the birefringence is their spread.", "Tensors have x along a and y in the plane of a and b, and a Born tensor is that of the atom at its site's listed position, with a row for each direction of the field. An element's sites are numbered in the structure's order.", "The structure's stability wasn't tested in HSE06.", "The values leave out spin–orbit coupling.", "The remaining notes are on the crystal's structure and ground state.", "The gap of a halide in r²SCAN is typically 25 to 35% too narrow, by our tests.", "With spin–orbit coupling a gap in r²SCAN is usually too narrow, so it needn't be nearer the real one than the gap without."], "structure": {"cell": {"a": 8.296, "b": 6.076, "c": 8.319}, "sites": [["K", "4a", 0.2108, 0.0374, 0], ["I", "4a", -0.003, 0.4319, 0.2838], ["O", "4a", 0.0433, 0.6527, 0.9853], ["O", "4a", 0.2002, 0.3386, 0.2606], ["F", "4a", 0.0692, 0.7278, 0.3635], ["F", "4a", 0.0794, 0.8706, 0.7069]], "relaxed_in": "r²SCAN", "starting_structure": "a calculated one from the Materials Project"}, "values": {"electronic_permittivity": 2.5, "refractive_index": 1.58, "principal_refractive_indices": [1.549, 1.594, 1.598], "birefringence": 0.049, "reflectance_below_the_gap": 0.051, "electronic_polarisability_Å3_per_formula_unit": 8.33, "electronic_permittivity_tensor": [[2.55, 0, 0], [0, 2.4, 0], [0, 0, 2.54]], "born_charges_e": [{"site": "K", "mean": 1.25, "tensor": [[1.15, 0.03, -0.05], [-0.1, 1.42, 0.02], [0.03, 0.07, 1.17]]}, {"site": "I", "mean": 3.7, "tensor": [[3.65, 0.08, -0.03], [0.32, 3.87, 0.44], [-0.31, 0.3, 3.58]]}, {"site": "O1", "mean": -1.33, "tensor": [[-0.89, -0.17, -0.41], [0, -0.89, 0.01], [-0.03, -0.17, -2.21]]}, {"site": "O2", "mean": -1.36, "tensor": [[-2.29, 0.25, -0.12], [0.07, -0.91, -0.01], [0.47, -0.14, -0.89]]}, {"site": "F1", "mean": -1.08, "tensor": [[-0.76, -0.27, -0.14], [-0.39, -1.72, -0.49], [-0.11, -0.34, -0.75]]}, {"site": "F2", "mean": -1.18, "tensor": [[-0.86, -0.57, 0.19], [-0.37, -1.77, 0.34], [0.19, 0.57, -0.9]]}]}, "measured": ["Measured: refractive index 1.597 (at 1064 nm, greatest principal value).", "Measured: refractive index 1.554 (at 1064 nm, least principal value)."], "ground_state": {"method": "r²SCAN", "program": "dft", "energy_above_hull_meV_per_atom": 0, "magnetic_order": "none"}, "run_times": {"this_property": ["HSE06 single point (24 atoms, 8 k-points): 28 s on 16 vCPUs (AMD EPYC).", "HSE06 DFPT permittivity and Born charges with their ground state (24 atoms, 8 k-points, further k-points of its own for the field's response): 95 s on 16 vCPUs (AMD EPYC).", "Together these used 33 vCPU-minutes."]}}